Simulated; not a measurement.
{"formula": "LuCuSn", "space_group": "P6_3/mmc", "property": "Bader charges", "method": {"name": "r²SCAN, with Bader's analysis of the density", "program": "our DFT code", "known_error": "In our tests on over 100 crystals, our DFT code's and VASP's mean charges of an element differed by 0.01 e in the median, and by about 0.3 e at most, in perchlorates, where our DFT code's match a calculation with all the electrons."}, "notes": ["A Bader charge is not an oxidation state: in a salt it's usually smaller, and in an alloy it also counts how the atoms share the space.", "Our own script averages the atoms' charges, and gives any maximum of the density on a bond between two like atoms of a non-metal or metalloid to those atoms.", "Electrons between the atoms, as in an electride, count as an atom's unless the density has a maximum there.", "The values leave out spin–orbit coupling.", "The remaining notes are on the crystal's structure and ground state.", "A real form can lie above another if it is made at high pressure or temperature. DFT can also misrank two forms, as r²SCAN puts rutile above anatase, and hcp Co above bcc."], "values": {"mean_charges_e": {"Lu": 1.59, "Cu": -0.56, "Sn": -1.03}, "mean_basin_volumes_Å3": {"Lu": 15.8, "Cu": 17.6, "Sn": 28.1}}, "structure": {"cell": {"a": 4.444, "c": 7.197}, "sites": [["Lu", "2a", 0, 0, 0], ["Cu", "2c", "1/3", "2/3", 0.25], ["Sn", "2d", "1/3", "2/3", 0.75]], "relaxed_in": "r²SCAN", "starting_structure": "a calculated one from the Materials Project"}, "ground_state": {"method": "r²SCAN", "program": "our DFT code", "energy_above_hull_meV_per_atom": 90, "magnetic_order": "none"}, "notes_on_the_results": {"notes": ["The remaining notes are on the crystal's structure and ground state.", "The crystal lies 90 meV per atom above another structure of this formula, one built by analogy with a form of LuAuSn, in space group F-43m."]}, "run_times": {"this_property": ["Our DFT code, r²SCAN single point with Bader charges (6 atoms, 847 k-points): 19 s on 4 vCPUs (AMD EPYC)."]}}